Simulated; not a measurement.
{"formula": "BiGaTe", "space_group": "Cm", "property": "self-trapping of a carrier as a small polaron", "of": {"carrier": "electron"}, "method": {"name": "r²SCAN+rVV10 supercell at one k-point, searched from several distortions in PBEsol, with the carrier's self-interaction avoided by taking its energy from an orbital of the distorted, neutral cell and its forces from a run with a twentieth of it", "program": "VASP 6.6.1, with our DFT code for the permittivities", "known_error": "In 34 cases in oxides and halides, of which only three were free holes, it agreed with measurement on whether a carrier traps itself."}, "notes": ["A starting distortion around a single atom was calculated for Ga, and for no other element.", "Only a few of the crystal's bonds and sites were distorted, so a trap elsewhere isn't ruled out.", "The values leave out spin–orbit coupling.", "The remaining notes are on the crystal's structure and ground state.", "The ground state's two gaps alone don't show whether spin–orbit coupling has inverted the bands.", "Without spin–orbit coupling, the gap in r²SCAN+rVV10 of a compound of Pb, Bi or Po can be far wider than the real one, as it is in PbTe and Bi₂Te₃.", "With spin–orbit coupling a gap in r²SCAN+rVV10 is usually too narrow, unless the bands are inverted, so it needn't be nearer the real one than the gap without."], "values": {"trapping_energy_eV": 0.0}, "structure": {"cell": {"a": 16.307, "b": 4.151, "c": 6.856, "beta": 115.49}, "sites": [["Bi", "2a", 0, 0, 0], ["Bi", "2a", 0.4931, 0, 0.678], ["Ga", "2a", 0.1836, 0, 0.2512], ["Ga", "2a", 0.674, 0, 0.7872], ["Te", "2a", 0.2502, 0, 0.6809], ["Te", "2a", 0.7798, 0, 0.2101]], "relaxed_in": "r²SCAN+rVV10", "starting_structure": "a calculated one from the Alexandria database"}, "ground_state": {"method": "r²SCAN+rVV10", "program": "our DFT code", "energy_above_hull_meV_per_atom": 52, "magnetic_order": "none"}, "notes_on_the_results": {"notes": ["The supercell has 48 atoms, and its images lie 10.8 Å apart. In that cell, at one mean-value k-point, away from Γ, VASP relaxed two starting distortions with PBEsol, in which none bound the electron, and then the likeliest of them with r²SCAN+rVV10. In r²SCAN+rVV10, at that k-point, the undistorted cell's lowest empty orbital is 80% on Bi, 12% on Te and 8% on Ga, counting only what lies within spheres about the atoms, which would miss much of it if it is s-like.", "No self-trapped electron was found. From the likeliest starting structure it spread too far to count as localised in both functionals, even when the forces that it exerts on the atoms were artificially increased. So the trapping energy is given as 0. A large polaron, wider than the cell, isn't ruled out."]}, "run_times": {"this_property": ["Our DFT code, r²SCAN single point, 2 runs (6 atoms): 8 s (48 k-points) and 18 s (200 k-points) on 4 vCPUs (AMD EPYC).", "Our DFT code, r²SCAN single point with band energies, 4 runs (6 atoms, 48 k-points): from 10 s (bands at 11 k-points) to 22 s (bands at 93 k-points) on 4 vCPUs (AMD EPYC), summing to 66 s.", "Our DFT code, r²SCAN DFPT Γ-point phonons, permittivity and Born charges with their ground state (6 atoms, 135 k-points, 525-point k-mesh for the density and further k-points of its own for the field's response): 2.6 min on 16 vCPUs (Intel Xeon).", "pydefect, finite-size charge corrections, 2 runs: 2 s each on 4 vCPUs (Intel Xeon)."]}}